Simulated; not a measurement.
{"fragment": "Ti(CH3)2", "formula": "TiC2H6", "face": "Al₃Ti(110)", "about": "Part of a network of reactions for the thermal atomic layer deposition of Al3Ti on itself. The slab was cut from the crystal at rev-vdW-DF2's lattice (a = 3.833, c = 8.610 Å), and is 8.1 Å thick, with its lowest 57% of atoms held and Al outermost. In rev-vdW-DF2 it had the lowest surface energy of 23 endings of 9 low-index faces that aren't polar, each in its smallest cell, at chemical potentials midway between those of the film's equilibria with its two neighbouring solids. In rev-vdW-DF2's tests of this slab with Cl, CO and an adatom, a finer k-mesh than the energies' moved an energy of adsorption by up to 0.03 eV (1.9%), a wider cell (where the site was the same) by 0.007 eV (0.5%), and more held layers by 0.07 eV (4.5%), where the percentages are of those energies' mean size.", "method": "Plane-wave PAW DFT. rev-vdW-DF2 made the structures and vibrations, from starts that learned potentials proposed, and r²SCAN+rVV10, optB88-vdW and RPBE are single points on those structures. optB88-vdW is close kin to rev-vdW-DF2, so their agreement shows little, and RPBE has no dispersion, so it binds large fragments too weakly. A star marks what is adsorbed. Each fragment is alone in its cell on a clean face, where a film that grows is crowded and rough. Energies are electronic, with no zero-point energy unless they say so. The slab is Al66Ti18, with its lowest 48 atoms held, in a cell of 1.40 nm² by 25 Å, with a dipole correction. Its k-mesh is 2×2 shifted for structures and 3×3 shifted for energies, which are extrapolated from a Gaussian smearing of 0.2 eV. Each energy had a search for lower electronic states. rev-vdW-DF2's also tested for a magnet, and the other methods have spin only where it found one. Free molecules and solids were relaxed in rev-vdW-DF2 too, in cells and meshes of their own, and each method has one cutoff for them and the slab. Atoms count as bonded within 1.22 times the sum of their covalent radii plus 0.1 Å, and hollows of different stacking aren't told apart. Wavenumbers are with the slab held still, so by the reduced mass the stretch of a bond to one of its atoms is too low, by up to about half where that atom is much the lighter.", "search": "The learned potential PET-MAD relaxed 112 starts, which were made by docking it at random sites. It then tried 64 changes to the lowest. Another learned potential relaxed 144 more starts. DFT relaxed 5 of the proposed structures.", "known_errors": ["Against 9 binding energies of H, O and small molecules on Ru, Rh and Ir, derived from measurements, the mean absolute error was 0.33 eV (29% of the mean size) in rev-vdW-DF2, 0.49 (43%) in r²SCAN+rVV10, 0.33 (29%) in optB88-vdW and 0.29 (25%) in RPBE. In rev-vdW-DF2, all of them were too strong. RPBE's error is mostly that of NH₃ and two alkanes, which it binds too weakly or not at all. In rev-vdW-DF2, 7 differences between them of over 0.2 eV (0.61 on average) were 25% off, and 100% had the right sign. So rev-vdW-DF2 missed our pass mark (0.2 eV and 25%, with differences under 50% off and 85% right in sign). Trends between faces are barely tested. No measured case had a halogen, a precursor or a large ligand, or was on Mo or a compound.", "In all 26 whole reactions that were checked against tabulated enthalpies (of metal halides, carbonyls and RuO₄), all four methods put the way from the gaseous precursor to the film too far uphill, by a mean 1.6 to 1.9 eV a molecule (47% to 57% of the mean size). Their spread doesn't show this error, and how it's shared among the steps is unknown.", "A random 75 early fragments were searched again, about three times as hard and from another seed. In rev-vdW-DF2 that found a state over 0.1 eV lower (3% of a mean formation energy) in 6 of them, by at most 0.8 eV. The larger ones among them had had about 50 to 65 starts on PET-MAD, where later ones have 112."], "formation_energy_eV": {"reaction": "Ti(solid) + 2 CH4(g) → Ti(CH3)2* + H2(g)", "rev-vdW-DF2": 0.57, "r²SCAN+rVV10": 0.44, "optB88-vdW": 0.53, "RPBE": 1.22, "range": "0.78 eV, 113% of their mean size (0.13 eV without RPBE)", "signs": "agree"}, "in_rev-vdW-DF2": {"bonded": "Ti to 4 Al and 1 Ti; C to 1 Al (×2)", "bonds_to_the_slab_Å": {"Ti1–Ti(s)": [2.57], "Ti1–Al(s)": [2.74, 2.74, 2.82, 2.82], "C2–Al(s)": [2.21], "C6–Al(s)": [2.21]}, "own_bonds_Å": {"Ti1–C2": 2.18, "C2–H3": 1.11, "C2–H4": 1.1, "C2–H5": 1.12, "Ti1–C6": 2.18, "C6–H7": 1.12, "C6–H8": 1.1, "C6–H9": 1.11}, "bader_charge_e": -0.51, "bader_charges_e": {"Ti1": 0.9, "C2": -0.73, "H3": -0.01, "H4": 0.05, "H5": -0.01, "C6": -0.73, "H7": -0.01, "H8": 0.05, "H9": -0.01}, "work_function_eV": {"clean": 4.3, "with_it": 3.78}, "d_band_centre_of_the_bonded_atoms_when_clean_eV": 1.23, "largest_move_of_a_slab_atom_Å": 0.15, "wavenumbers_cm-1": "102 107 117 171 211 243 272 300 302 370 382 510 514 556 561 1130 1135 1357 1362 1390 1390 2757 2761 2850 2852 3016 3016", "poses_and_their_eV_above_it_on_the_structures_mesh": [["Ti to 4 Al and 1 Ti; C to 1 Al (×2)", 0.0], ["Ti to 5 Al; C to 1 Al (×2)", 0.16], ["Ti to 5 Al and 1 Ti; C to 1 Al (×2)", 0.33], ["Ti to 4 Al and 1 Ti; C to 1 Al (×2)", 0.35]], "structure_Å": "Ti1 0.00 0.00 1.20; C2 -1.33 -1.40 2.23; H3 -0.45 -1.48 2.90; H4 -2.01 -2.20 2.54; H5 -1.87 -0.44 2.45; C6 1.33 1.39 2.23; H7 1.88 0.44 2.44; H8 2.01 2.19 2.54; H9 0.45 1.48 2.90; Ti(s) 0.00 0.00 -1.37; Al(s) -1.36 -2.12 0.14; Al(s) 1.36 2.12 0.14; Al(s) 1.39 -2.15 0.02; Al(s) -1.39 2.15 0.02"}, "run_times": ["a search for a fragment's poses with the learned potential PET-MAD (93 atoms): 446 s on 16 vCPUs (AMD EPYC).", "relaxations with a learned potential, and not DFT (93 atoms): 18 s on one shared H100.", "rev-vdW-DF2 relaxation of a slab, 6 runs (84 to 93 atoms): 22 to 410 s each on 16 vCPUs (AMD EPYC, Intel Xeon).", "rev-vdW-DF2 single point on a slab, with a search for lower electronic states, 3 runs (84 to 93 atoms): 16 to 288 s each on 16 vCPUs (AMD EPYC).", "r²SCAN+rVV10 single point on a slab, with a search for lower electronic states, 2 runs (84 to 93 atoms): 87 to 93 s each on 16 vCPUs (AMD EPYC).", "optB88-vdW single point on a slab, with a search for lower electronic states, 2 runs (84 to 93 atoms): 23 to 37 s each on 16 vCPUs (AMD EPYC).", "RPBE single point on a slab, with a search for lower electronic states, 2 runs (84 to 93 atoms): 21 to 41 s each on 16 vCPUs (AMD EPYC).", "rev-vdW-DF2 force constants of an adsorbate by finite differences in the DFT code, 2 runs (93 atoms): 338 to 389 s each on 16 vCPUs (AMD EPYC)."]}